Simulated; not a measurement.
{"formula": "RbNaCoBr4", "space_group": "P2_1/m", "property": "altermagnetism and spin splitting", "method": {"name": "r²SCAN+U+rVV10 (U = 2.3 eV on Co)", "program": "dft", "known_error": "Its classing of a given order agreed with a second analysis for all 137 antiferromagnets in our tests, so it is as sure as the calculated order and structure."}, "notes": ["These values belong to the calculated collinear order, which may well not be the real one, and another order would have others.", "In the calculated order, spins are opposed in half of the Co–Co pairs at 5.56 Å and in half at 6.23 Å. The real crystal's pattern can be another.", "The remaining notes are on the crystal's structure and ground state.", "In our tests on five chlorides and bromides, the gap in r²SCAN with a U was up to 1.5 eV too narrow.", "r²SCAN+U+rVV10 can choose the wrong magnetic order, or give one to a crystal that really has none."], "structure": {"cell": {"a": 6.922, "b": 7.305, "c": 9.046, "beta": 107.93}, "sites": [["Rb", "2e", 0.2577, 0.25, 0.4416], ["Na", "2e", 0.2735, 0.25, 0.9437], ["Co", "2e", 0.7201, 0.25, 0.8233], ["Br", "2e", 0.9036, 0.25, 0.6357], ["Br", "2e", 0.9477, 0.25, 0.0825], ["Br", "4f", 0.4866, -0.0046, 0.7784]], "relaxed_in": "r²SCAN+U+rVV10 (U = 2.3 eV on Co)", "starting_structure": "a calculated one from the Alexandria database"}, "values": {"is_altermagnet": false, "largest_spin_moment_within_a_sphere_μB": 2.58}, "ground_state": {"method": "r²SCAN+U+rVV10", "program": "dft", "energy_above_hull_meV_per_atom": 26, "magnetic_order": "antiferromagnetic"}, "notes_on_the_results": {"notes": ["It isn't an altermagnet, since a translation takes one spin's atoms to the other's, which makes the two spins' bands the same at every k-point. None of the orders that were searched is one."]}}